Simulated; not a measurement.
{"formula": "Sc5Co2Ge", "space_group": "I4/mcm", "property": "Bader charges", "method": {"name": "r²SCAN, with Bader's analysis of the density", "program": "our DFT code", "known_error": "In our tests on over 100 crystals, our DFT code's and VASP's mean charges of an element differed by 0.01 e in the median, and by about 0.3 e at most, in perchlorates, where our DFT code's match a calculation with all the electrons."}, "notes": ["Sites are numbered by element in the order of the structure's list, and are given only where an element's atoms differ by 0.05 e or more.", "A Bader charge is not an oxidation state: in a salt it's usually smaller, and in an alloy it also counts how the atoms share the space.", "Our own script averages the atoms' charges, and gives any maximum of the density on a bond between two like atoms of a non-metal or metalloid to those atoms.", "Electrons between the atoms, as in an electride, count as an atom's unless the density has a maximum there.", "The remaining notes are on the crystal's structure and ground state.", "r²SCAN puts the magnetic metals Cr, Fe and Co too low in energy beside many of their compounds, so one that has been made can seem unstable, most of all where that element is among its competing phases.", "r²SCAN can give a metal moments that are too large, or that the real one lacks, and can choose the wrong order."], "caution": "The crystal's structure or ground state is in some doubt; see the notes after the results.", "values": {"mean_charges_e": {"Sc": 1.37, "Co": -2.12, "Ge": -2.6}, "charges_of_unlike_sites_e": {"Sc1": 1.28, "Sc2": 1.39}, "mean_basin_volumes_Å3": {"Sc": 13.1, "Co": 25.2, "Ge": 36.7}}, "structure": {"cell": {"a": 6.676, "c": 13.717}, "sites": [["Sc", "4c", 0, 0, 0], ["Sc", "16l", 0.1752, 0.6752, 0.1399], ["Co", "8h", 0.3838, 0.8838, 0], ["Ge", "4a", 0, 0, 0.25]], "relaxed_in": "r²SCAN", "starting_structure": "a calculated one from the Alexandria database"}, "ground_state": {"method": "r²SCAN", "program": "our DFT code", "energy_above_hull_meV_per_atom": 74, "magnetic_order": "antiferromagnetic"}, "notes_on_the_results": {"notes": ["The remaining notes are on the crystal's structure and ground state.", "In its magnetic order, a distortion strains the crystal by up to 0.4%, which is averaged out in the structure that is given."]}, "run_times": {"this_property": ["Our DFT code, r²SCAN single point with Bader charges (32 atoms, 144 k-points, spin-polarised): 89 s on 16 vCPUs (AMD EPYC)."]}}